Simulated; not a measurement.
{"formula": "PtIn6Ge2O9", "space_group": "Fm-3m", "property": "Seebeck coefficient against doping and temperature", "of": {"carriers": "electrons"}, "method": {"name": "Boltzmann equation at a constant relaxation time, on HSE06's bands with spin–orbit coupling, as our own script fitted them to its levels and r²SCAN's", "program": "The DFT code and BoltzTraP2 26.3.1"}, "notes": ["BoltzTraP2 interpolated the bands from 63 k-points that symmetry leaves distinct, and misses further points near the edges by about 1 meV.", "Each mass is that of one parabolic band with as many electrons and the same conductivity or Seebeck coefficient.", "While one sign of carrier conducts, the coefficient depends on how the relaxation time changes with energy, and not on its length. The second set of values has scattering in proportion to the density of states, which in doped crystals missed measurements by more, nearly always falling short, and sometimes had the wrong sign.", "The highest power factor is sought among the dopings of 10¹⁷ to 10²¹ per cm³ that give the coefficient the carriers' own sign, and leave the Fermi level within 0.5 eV of the gap.", "Doping only moves the Fermi level in the static crystal's bands, which is crude at 10²¹ per cm³. Phonon drag and polarons are left out, and whether the crystal can be so doped or so heated isn't calculated.", "The remaining notes are on the crystal's structure and ground state.", "The gap of an oxide of Zn, Cd, In or tetravalent Sn in r²SCAN is often half the real one."], "caution": "Some of these results are doubtful; see the notes after them.", "values": {"net_doping_per_cm3": [1e+18, 1e+19, 1e+20, 1e+21], "seebeck_coefficient_microvolt_per_K": {"300 K": [-463, -268, -102, -26], "600 K": [-554, -358, -173, -51], "900 K": [-609, -412, -221, -73]}, "seebeck_coefficient_with_scattering_by_density_of_states_microvolt_per_K": {"300 K": [-410, -220, -68, -2], "600 K": [-501, -305, -125, -14], "900 K": [-552, -355, -166, -31]}, "conductivity_over_relaxation_time_1e18_per_ohm_m_s": {"300 K": [0.086, 0.85, 8.3, 65], "600 K": [0.082, 0.82, 7.9, 63], "900 K": [0.077, 0.77, 7.5, 60]}, "fermi_level_above_the_conduction_band_bottom_eV": {"300 K": [-0.07, -0.01, 0.09, 0.39], "600 K": [-0.2, -0.08, 0.07, 0.38], "900 K": [-0.36, -0.18, 0.03, 0.37]}, "conductivity_mass_in_electron_masses": {"300 K": [0.33, 0.33, 0.34, 0.44], "600 K": [0.34, 0.35, 0.35, 0.45], "900 K": [0.36, 0.37, 0.37, 0.47]}, "seebeck_mass_in_electron_masses": {"300 K": [0.79, 0.79, 0.8, 0.87], "600 K": [0.8, 0.8, 0.81, 0.86], "900 K": [0.82, 0.82, 0.83, 0.84]}, "highest_power_factor_over_relaxation_time_1e10_W_per_m_K2_s": {"300 K": 9.0, "600 K": 25, "900 K": 43}, "doping_at_that_power_factor_per_cm3": {"300 K": 6e+19, "600 K": 2e+20, "900 K": 3e+20}, "seebeck_coefficient_at_that_power_factor_microvolt_per_K": {"300 K": -135, "600 K": -134, "900 K": -143}, "gap_of_these_bands_eV": 2.49}, "structure": {"cell": {"a": 10.1}, "sites": [["Pt", "4a", 0, 0, 0], ["In", "24e", 0.2615, 0, 0], ["Ge", "8c", 0.25, 0.25, 0.25], ["O", "4b", 0.5, 0.5, 0.5], ["O", "32f", 0.3504, 0.3504, 0.3504]], "relaxed_in": "r²SCAN", "starting_structure": "a measured one from the Crystallography Open Database"}, "ground_state": {"method": "r²SCAN", "program": "dft", "energy_above_hull_meV_per_atom": 0, "magnetic_order": "none"}, "notes_on_the_results": {"notes": ["The bands are r²SCAN's, corrected by a fit to HSE06's own levels at 33 k-points. Near the edges the fit misses a point that is left out of it by about 1 meV, on average.", "The bands have a gap of 2.49 eV, against a gap of 1.93 eV in r²SCAN with spin–orbit coupling.", "Within 0.3 eV of their bottom, the conduction bands have minima at X (3 valleys) and at Γ (one valley, 0.01 eV higher). Valleys with a barrier of under 15 meV between them count as one."], "on_the_method": {"known_error": "In our only tests with gaps over 1 eV in r²SCAN, on three oxides and TiCoSb, whose gaps reach 2.2 eV, it fell short of all 14 measured coefficients, typically by a third."}}, "run_times": {"this_property": ["r²SCAN+SOC single point with band energies, 5 runs (18 atoms, 4×4×4 k-mesh): from 11 s (bands at 3 k-points) to 26 s (bands at 57 k-points) on 16 vCPUs (AMD EPYC), summing to 86 s.", "Gaussian-process model of a hybrid's correction to the bands, 3 runs: 1 s each on 4 vCPUs (AMD EPYC), summing to 3 s.", "HSE06+SOC single point with band energies, 3 runs (18 atoms, 16 k-points, light settings): from 86 s (bands at 9 k-points) to 1.7 min (bands at 12 k-points) on 32 vCPUs (AMD EPYC), summing to 4.8 min.", "BoltzTraP2, band interpolation and Boltzmann transport (18 atoms, 4 bands, 63 irreducible k-points): 4 s on 4 vCPUs (AMD EPYC).", "BoltzTraP2, band interpolation and search for valleys (18 atoms, 4 bands, 63 irreducible k-points): 2 s on 4 vCPUs (AMD EPYC).", "Together these used 2.9 vCPU-hours."]}}